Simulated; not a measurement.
{"formula": "C17H17ClN2O3", "space_group": "P-1", "property": "orbital make-up of the electronic states", "method": {"name": "r²SCAN+rVV10, with Löwdin's projections of the states", "program": "our DFT code", "known_error": "In our tests on 61 crystals, our DFT code and VASP agreed within 0.05 eV on a centre and 1 point on a share nine times in ten, but another choice of orbitals often changes a share by 10 to 60% of itself, and typically moves a centre by 0.1 eV, or by 0.3 for an early metal's d and 0.7 for a metal's p."}, "notes": ["Our DFT code projects the states on free atoms' orbitals, made orthogonal by Löwdin's method, and our own script averages over energy, so counts and shares are approximate.", "A shell's centre is the mean energy of the middle 80% of its filled states, over all its element's atoms, and its marks are the means around their 10% and 90% points. Its count includes its share of the bonds, so a formally empty shell has one too.", "Energies are from the valence-band top, and states are counted down to −12 eV. A shell may have gaps between its marks, so its centre is a mean and needn't be a level. Weight in a distant band can pull a mark far out, and the centre too.", "The shares of the highest filled and the lowest empty state are means over any states that are degenerate with them. Those within 0.3 eV can differ, since a flatter band nearby can outweigh that state.", "The rest of the states lies in shells that aren't named, such as most elements' outer s, or in no orbital, as between the atoms.", "The remaining notes are on the crystal's structure and ground state.", "In a crystal of molecules, the gap in r²SCAN+rVV10 was typically 35 to 45% narrower than by G₀W₀ in our tests."], "caution": "Some of these results are doubtful; see the notes after them.", "values": {"filled_shells": {"C 2p": {"electrons_per_atom": 2.7, "centre_eV": -5.16, "lower_mark_eV": -9.4, "upper_mark_eV": -1.3}, "H 1s": {"electrons_per_atom": 0.7, "centre_eV": -5.7, "lower_mark_eV": -10.0, "upper_mark_eV": -2.8}, "O 2p": {"electrons_per_atom": 4.3, "centre_eV": -5.01, "lower_mark_eV": -9.1, "upper_mark_eV": -1.9}, "N 2p": {"electrons_per_atom": 3.8, "centre_eV": -4.77, "lower_mark_eV": -9.1, "upper_mark_eV": -1.1}, "Cl 3p": {"electrons_per_atom": 5.1, "centre_eV": -3.05, "lower_mark_eV": -6.2, "upper_mark_eV": -2.1}}, "shares_within_0.3_eV_of_the_valence_band_top_percent": {"C 2p": 59, "N 2p": 34, "O 2p": 3, "H 1s": 2, "the rest": 2}, "shares_within_0.3_eV_of_the_conduction_band_bottom_percent": {"C 2p": 65, "O 2p": 16, "Cl 3p": 8, "N 2p": 4, "H 1s": 1, "the rest": 6}, "shares_of_the_highest_filled_state_percent": {"C 2p": 63, "N 2p": 32, "O 2p": 2, "H 1s": 2, "the rest": 2}, "shares_of_the_lowest_empty_state_percent": {"C 2p": 63, "O 2p": 14, "Cl 3p": 10, "N 2p": 4, "H 1s": 2, "the rest": 7}}, "structure": {"cell": {"a": 8.297, "b": 9.509, "c": 11.107, "alpha": 112.41, "beta": 97.36, "gamma": 106.4}, "sites": [["C", "2i", 0.0124, 0.4633, 0.2704], ["C", "2i", 0.1009, 0.9589, 0.3169], ["C", "2i", 0.0781, 0.1029, 0.6707], ["C", "2i", 0.1038, 0.5289, 0.8399], ["C", "2i", 0.1259, 0.2681, 0.6715], ["C", "2i", 0.1493, 0.6498, 0.9719], ["C", "2i", 0.1649, 0.3999, 0.8151], ["C", "2i", 0.1788, 0.8751, 0.6742], ["C", "2i", 0.1951, 0.0293, 0.665], ["C", "2i", 0.2527, 0.6448, 0.0776], ["C", "2i", 0.3127, 0.2299, 0.1803], ["C", "2i", 0.3006, 0.1063, 0.235], ["C", "2i", 0.2668, 0.3942, 0.922], ["C", "2i", 0.2786, 0.2976, 0.611], ["C", "2i", 0.311, 0.5158, 0.0527], ["C", "2i", 0.307, 0.4174, 0.5648], ["C", "2i", 0.3934, 0.2189, 0.6141], ["H", "2i", 0.0132, 0.2681, 0.6091], ["H", "2i", 0.0404, 0.3517, 0.2312], ["H", "2i", 0.0449, 0.533, 0.6456], ["H", "2i", 0.045, 0.8035, 0.661], ["H", "2i", 0.1001, 0.7486, 0.9914], ["H", "2i", 0.1368, 0.5654, 0.3114], ["H", "2i", 0.2083, 0.1826, 0.0887], ["H", "2i", 0.2378, 0.8042, 0.604], ["H", "2i", 0.3079, 0.3419, 0.2556], ["H", "2i", 0.2855, 0.7403, 0.179], ["H", "2i", 0.3148, 0.9961, 0.1647], ["H", "2i", 0.3139, 0.2943, 0.9033], ["H", "2i", 0.3976, 0.155, 0.3307], ["H", "2i", 0.4372, 0.2593, 0.155], ["H", "2i", 0.3915, 0.5101, 0.1343], ["H", "2i", 0.3867, 0.8263, 0.4136], ["H", "2i", 0.4094, 0.666, 0.4484], ["O", "2i", 0.1271, 0.0579, 0.2573], ["O", "2i", 0.2137, 0.9141, 0.3545], ["O", "2i", 0.3586, 0.0965, 0.6526], ["N", "2i", 0.3212, 0.5173, 0.5265], ["N", "2i", 0.4555, 0.755, 0.4183], ["Cl", "2i", 0.3004, 0.9232, 0.8412]], "relaxed_in": "r²SCAN+rVV10", "starting_structure": "a measured one from the Crystallography Open Database"}, "ground_state": {"method": "r²SCAN+rVV10", "program": "our DFT code", "energy_above_hull_meV_per_atom": 246, "magnetic_order": "none"}, "notes_on_the_results": {"notes": ["What a shell has below the lowest energy that is counted, as in the 2s bands of N, O and F, is left out, so its count can be short. That limit may run through a band here, so the marks and centres of H 1s may depend on it.", "The remaining notes are on the crystal's structure and ground state.", "The crystal's relaxation moved far from the starting structure.", "Its volume ends 8% smaller than in the measured structure from which it began. The calculation leaves out thermal and zero-point expansion."]}, "run_times": {"this_property": ["Our DFT code, r²SCAN+rVV10 single point with density of states (80 atoms, 36 k-points, 336-point k-mesh for the density of states): 4.2 min on 16 vCPUs (AMD EPYC)."]}}